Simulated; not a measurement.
{"formula": "AgAu2GeTe4", "space_group": "I-42m", "property": "orbital make-up of the electronic states", "method": {"name": "r²SCAN+rVV10, with Löwdin's projections of the states", "program": "our DFT code", "known_error": "In our tests on 61 crystals, our DFT code and VASP agreed within 0.05 eV on a centre and 1 point on a share nine times in ten, but another choice of orbitals often changes a share by 10 to 60% of itself, and typically moves a centre by 0.1 eV, or by 0.3 for an early metal's d and 0.7 for a metal's p."}, "notes": ["Our DFT code projects the states on free atoms' orbitals, made orthogonal by Löwdin's method, and our own script averages over energy, so counts and shares are approximate.", "A shell's centre is the mean energy of the middle 80% of its filled states, over all its element's atoms, and its marks are the means around their 10% and 90% points. Its count includes its share of the bonds, so a formally empty shell has one too.", "Energies are from the Fermi level, and states are counted down to −12 eV, or −17 for Ge 4s, Ge 4p, Te 5s and Te 5p. A shell may have gaps between its marks, so its centre is a mean and needn't be a level. Weight in a distant band can pull a mark far out, and the centre too.", "Densities of states are of both spins, and are converged to about 5%, except beside narrow peaks and in dips. Those at the Fermi level are averaged over about 0.1 eV, so beside a steep edge they take in its tail.", "The rest of the states lies in shells that aren't named, such as most elements' outer s, or in no orbital, as between the atoms. Most metals' empty p shells aren't projected on, so their neighbours' counts and shares take in part of that weight.", "These states are calculated without spin–orbit coupling, which would split Au 5d and Te 5p."], "values": {"filled_shells": {"Ag 4d": {"electrons_per_atom": 9.8, "centre_eV": -4.3, "lower_mark_eV": -5.1, "upper_mark_eV": -2.8}, "Au 5d": {"electrons_per_atom": 9.7, "centre_eV": -4.16, "lower_mark_eV": -5.2, "upper_mark_eV": -2.0}, "Ge 4s": {"electrons_per_atom": 1.5, "centre_eV": -9.37, "lower_mark_eV": -12.8, "upper_mark_eV": -5.0}, "Ge 4p": {"electrons_per_atom": 2.4, "centre_eV": null, "lower_mark_eV": null, "upper_mark_eV": -1.7}, "Te 5s": {"electrons_per_atom": 1.8, "centre_eV": -11.64, "lower_mark_eV": -12.8, "upper_mark_eV": -6.0}, "Te 5p": {"electrons_per_atom": 4.4, "centre_eV": -3.15, "lower_mark_eV": -5.7, "upper_mark_eV": -0.6}}, "states_at_the_fermi_level_per_eV_per_atom": 0.5, "mean_states_per_eV_per_atom_in_ranges_from_the_fermi_level": {"−1.5 to 0 eV": 0.62, "−0.3 to 0 eV": 0.61, "0 to 0.3 eV": 0.31, "0 to 1.5 eV": 0.24}, "shares_at_the_fermi_level_percent": {"Te 5p": 71, "Au 5d": 18, "Ag 4d": 4, "Ge 4p": 2, "Te 5s": 1, "the rest": 5}, "states_at_the_fermi_level_per_eV_per_atom_of_its_element": {"Ag 4d": 0.16, "Au 5d": 0.35, "Ge 4s": 0.015, "Ge 4p": 0.065, "Te 5s": 0.007, "Te 5p": 0.71}}, "structure": {"cell": {"a": 6.224, "c": 12.387}, "sites": [["Ag", "2a", 0, 0, 0], ["Au", "4d", 0, 0.5, 0.25], ["Ge", "2b", 0, 0, 0.5], ["Te", "8i", 0.2425, 0.2425, 0.3749]], "relaxed_in": "r²SCAN+rVV10", "starting_structure": "a calculated one from the Alexandria database"}, "ground_state": {"method": "r²SCAN+rVV10", "program": "our DFT code", "energy_above_hull_meV_per_atom": 67, "magnetic_order": "none"}, "notes_on_the_results": {"notes": ["Part of Ge 4p lies far down, among the s bands, which pull its lower mark down to −11.8 eV, and can pull its centre too, which comes out at −4.67 eV, so neither is given as a value.", "Within 1.5 eV of the Fermi level the density of states, per eV and atom and averaged over about 0.1 eV, is highest (0.77) at −1.20 eV. Within 1.5 eV of the Fermi level it is lowest (0.037) at +0.65 eV."]}, "run_times": {"this_property": ["Our DFT code, r²SCAN+rVV10 single point with density of states (8 atoms, 7×7×7 k-mesh, 12×12×12 k-mesh for the density of states): 45 s on 16 vCPUs (AMD EPYC)."]}}